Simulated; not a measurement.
{"formula": "C10H16Cl2N4", "space_group": "C2/c", "property": "band gap under pressure", "method": {"name": "r²SCAN+rVV10, from cells of slightly less and more volume with the shape and atoms relaxed, at 0 K", "program": "dft", "known_error": "In our tests of r²SCAN on nine mostly stiff crystals without moments, the gap's dE/d ln V was on average 1.0 eV from the measured one and its dE/dP 7 meV per GPa, though a soft crystal's error per GPa can be many times that."}, "notes": ["Its molecules, chains or layers are only weakly bound to one another, so the modulus, and any slope per GPa, is rough.", "The remaining notes are on the crystal's structure and ground state.", "In a crystal of molecules, the gap in r²SCAN+rVV10 was typically 35 to 45% narrower than by G₀W₀ in our tests."], "caution": "Some of these results are doubtful; see the notes after them.", "values": {"gap_slope_with_pressure_meV_per_GPa": -67.9, "gap_slope_with_log_volume_eV": 0.92, "least_direct_gap_slope_with_log_volume_eV": 0.74, "hydrostatic_bulk_modulus_GPa": 13.6}, "structure": {"cell": {"a": 15.471, "b": 8.052, "c": 9.949, "beta": 101.35}, "sites": [["C", "8f", 0.0174, 0.063, 0.3272], ["C", "8f", 0.0816, 0.2056, 0.3698], ["C", "8f", 0.1025, 0.2728, 0.6174], ["C", "8f", 0.1982, 0.0939, 0.5631], ["C", "8f", 0.2186, 0.1186, 0.701], ["H", "8f", 0.0372, 0.0746, 0.1181], ["H", "8f", 0.051, 0.0543, 0.8588], ["H", "8f", 0.0489, 0.3263, 0.3591], ["H", "8f", 0.0467, 0.3553, 0.6076], ["H", "8f", 0.1324, 0.2066, 0.3077], ["H", "8f", 0.1527, 0.2736, 0.8293], ["H", "8f", 0.23, 0.0168, 0.4987], ["H", "8f", 0.2281, 0.4266, 0.2209], ["N", "8f", 0.126, 0.1919, 0.5132], ["N", "8f", 0.1581, 0.2305, 0.7318], ["Cl", "8f", 0.1191, 0.354, 1.0015]], "relaxed_in": "r²SCAN+rVV10", "starting_structure": "a measured one from the Crystallography Open Database"}, "ground_state": {"method": "r²SCAN+rVV10", "program": "dft", "energy_above_hull_meV_per_atom": 175, "band_gap_eV": 4.66, "magnetic_order": "none"}, "notes_on_the_results": {"notes": ["With 2% less and more volume (steps of 0.02 in ln V), and the shape and atoms relaxed, the pressure changes by +0.29 and −0.25 GPa, which is a bulk modulus of 13.6 GPa. Each 1% of volume changes a by 0.45%, b by 0.35% and c by 0.29%, and the angles too.", "The r²SCAN+rVV10 gap changes by −19 meV when squeezed and by +18 meV when stretched, so dE/d ln V is 0.92 eV and dE/dP is −67.9 meV per GPa.", "The least direct gap changes by −15 meV when squeezed and by +15 meV when stretched, so its dE/d ln V is 0.74 eV and its dE/dP is −54.6 meV per GPa.", "A slope of under 1 eV in the volume is within the method's error, so even its sign is unsure.", "The remaining notes are on the crystal's structure and ground state.", "Its volume ends 6% smaller than in the measured structure from which it began. The calculation leaves out thermal and zero-point expansion."]}, "run_times": {"this_property": ["r²SCAN+rVV10 relaxation in a fixed cell, 9 runs (64 atoms, 72 k-points): from 12 s (1 step) to 75 s (9 steps) on 16 vCPUs, summing to 7.3 min.", "r²SCAN+rVV10 single point with band energies, 3 runs (64 atoms, 18 k-points, bands at 29 k-points): 9 to 26 s each on 16 vCPUs, summing to 58 s.", "Together these used 2.2 vCPU-hours."]}}